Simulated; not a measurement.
{"formula": "Pt5Cu2", "space_group": "C2/c", "property": "optical response and colour of a metal", "method": {"name": "r²SCAN", "program": "dft", "known_error": "In our tests on 21 metals, its reflectance near 633 nm missed the measured one by 4 percentage points in the median, but by 19 to 28 in copper, TiN and AuAl₂, and in an earlier test by 38 in VN."}, "notes": ["The spectrum is that of independent particles, without local fields or spin–orbit coupling. The free electrons' damping isn't calculated, but taken as 0.1 eV. The transitions between bands are smeared by 0.1 eV, and their lifetimes, which would smooth peaks and dips, are left out.", "A reflectance is a flat surface's at normal incidence, and the colour is that of its mirror reflection in daylight. They and ε are means over polarisations. The film is free-standing and has that mean ε, and the sunlight is AM1.5G. The sphere is far smaller than the wavelength, and a value for a range is a mean over photon energy.", "r²SCAN puts the filled d bands of Cu too high, so any transitions from them begin too low, in a true metal by some tenths of an eV.", "The lowest plasmon is taken as the first energy at which ε₁ rises through zero with an ε₂ under 2, or under 5 if that zero is sharp."], "structure": {"cell": {"a": 12.272, "b": 4.669, "c": 7.033, "beta": 91.99}, "sites": [["Pt", "4e", 0, 0.1654, 0.25], ["Pt", "8f", 0.1372, 0.1694, 0.9645], ["Pt", "8f", 0.2131, 0.3344, 0.3194], ["Cu", "8f", 0.0688, 0.3358, 0.6073]], "relaxed_in": "r²SCAN", "starting_structure": "a calculated one from the Alexandria database"}, "values": {"unscreened_plasma_energy_of_free_electrons_eV": 3.33, "least_unscreened_plasma_energy_over_polarisations_eV": 2.9, "polarisation_of_plasmon_and_onset": "in the direction in which the crystal conducts best", "lowest_plasmon_eV": null, "interband_onset_eV": null, "reflectance_percent": {"450 nm": 63, "550 nm": 67, "633 nm": 70, "650 nm": 71}, "permittivity_at_633_nm": {"ε1": -15, "ε2": 23}, "interband_ε2": {"0.5 eV": 147, "0.75 eV": 112, "1 eV": 82, "1.25 eV": 53, "1.5 eV": 35, "2 eV": 22, "3 eV": 13, "5 eV": 5.4}, "plasmonic_quality_−ε1/ε2_at_633_nm": 0.67, "colour_CIELAB": {"L*": 85, "a*": 1, "b*": 3, "C*": 3}, "sunlight_absorbed_by_an_opaque_piece_percent": 27, "daylight_through_a_10_nm_film_percent": 19, "width_of_hyperbolic_range_eV": 0.0, "absorption_of_a_small_sphere_in_water_um2_per_um3": {"400 to 700 nm": 13, "700 to 1350 nm": 2.7}, "mean_interband_ε2_from_800_to_2500_nm": 81}, "ground_state": {"method": "r²SCAN", "program": "dft", "energy_above_hull_meV_per_atom": 78, "magnetic_order": "none"}, "notes_on_the_results": {"notes": ["The free electrons' plasma energy is 3.33 eV (4.0 at 45° from a, 3.0 at 43° from c and 2.9 along b). The plasmon is given for light polarised in the direction in which the crystal conducts best. That polarisation's ε₁ first rises through zero at 5.88 eV, but with an ε₂ of 4.4 that is too damped to count as a plasmon. With such a loss a zero counts only if its width is under a fifth of its energy, and this one's width is 5.36 eV. That polarisation has no plasmon up to 24 eV.", "For light polarised in the direction in which the crystal conducts best, the ε₂ of the transitions between bands is already over 1 at 0.3 eV, the lowest energy that is looked at, so no onset is given.", "At 633 nm, depending on the polarisation, the reflectance runs from 68 to 74%, a contrast of 6 points.", "The absorption of a small sphere of it in water has no strong, clear peak between 0.5 and 5 eV, but rises to 95 μm² per μm³ by 5 eV. The sphere's plasmon needs ε₁ near −3.5 and a small ε₂.", "From 5.89 eV to 6.26 eV, ε₁ is negative for one polarisation and positive for another, and that is the widest of several such stretches. But to count as hyperbolic it has to be larger in size than ε₂ in both, and no such range is 0.05 eV wide. Within that stretch it comes nearest at 6.13 eV, where ε is −0.32 + 3.7i at 31° from a and 0.37 + 4.5i at 33° from c."]}, "run_times": {"this_property": ["r²SCAN single point with independent-particle optics (14 atoms, 288 k-points, 144-point k-mesh for the optics, 242 bands, k·p interpolation between the k-points): 2.7 min on 16 vCPUs (Intel Xeon)."]}}